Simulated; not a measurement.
{"formula": "LaSc2In2", "space_group": "P4/mbm", "property": "relaxed structure and formation energy", "method": {"name": "r²SCAN", "program": "dft", "known_error": "On alloys and other crystals with few anions or none in our tests, it missed measured formation enthalpies by 0.05 eV per atom and volumes by 1.5% on average. Its competing phases and elements may have used any of our builds. Put on one zero, their energies agreed within 0.13 meV per atom in nine of ten, but about one magnetic run in fifty ended in another state."}, "notes": ["A learned potential took the relaxation's first steps, and DFT finished it. No distortion of lower symmetry was looked for, except any that an order of spins or orbitals brings, so the crystal may be unstable against one.", "The hull is built from a list of measured and predicted phases of these elements, in the same method. Most of those were relaxed by a learned potential and then loosely by DFT, which in a few left the potential's cell as it was.", "In our tests the cohesive energies of 22 transition metals missed by 0.4 eV per atom on average, and a compound carries its elements' errors in proportion.", "The states at the Fermi level are averaged over about 0.1 eV.", "The formation energy is relative to double hcp La, hcp Sc (ferromagnetic in r²SCAN, unlike the real metal; the moments lower that metal by about 40 meV per Sc atom) and tetragonal In.", "Our list of phases has no other structure of this formula, so none was compared."], "structure": {"cell": {"a": 8.874, "c": 3.222}, "sites": [["La", "2a", 0, 0, 0], ["Sc", "4g", 0.123, 0.623, 0], ["In", "4h", 0.3267, 0.8267, 0.5]], "relaxed_in": "r²SCAN", "before_relaxation": {"source": "a calculated one from the Alexandria database", "space_group": "P4/mbm", "cell": {"a": 8.875, "c": 3.248}, "sites": [["La", "2a", 0, 0, 0], ["Sc", "4g", 0.1229, 0.6229, 0], ["In", "4h", 0.3265, 0.8265, 0.5]]}}, "values": {"formation_energy_eV_per_atom": -0.47, "energy_above_hull_meV_per_atom": 80, "cohesive_energy_eV_per_atom": 3.83, "band_gap_eV": 0.0, "states_at_fermi_level_per_eV_per_atom": 0.86, "unenhanced_sommerfeld_coefficient_mJ_per_K2_per_mol_of_atoms": 2.02, "density_g_per_cm3": 6.0, "volume_Å3_per_atom": 25.37, "magnetic_order": "none", "dimensions_of_bonding": 3, "is_polar": false, "nearest_neighbours_Å": {"Sc–In": 3.02, "La–La": 3.22}, "neighbours": {"La": "2 La at 3.22 Å, 4 Sc at 3.52 Å and 8 In at 3.66 Å", "Sc": "6 In (2 at 3.02 and 4 at 3.12 Å), 3 Sc (1 at 3.09 and 2 at 3.22 Å) and 2 La at 3.52 Å", "In": "6 Sc (2 at 3.02 and 4 at 3.12 Å), 2 In at 3.22 Å and 4 La at 3.66 Å"}, "lowest_mixture_of_other_formulas": [{"formula": "Sc2In", "space_group": "P6_3/mmc", "share_of_atoms": 0.6, "formation_energy_eV_per_atom": -0.477, "structure_is_from": "the Materials Project"}, {"formula": "LaIn", "space_group": "I4/mmm", "share_of_atoms": 0.4, "formation_energy_eV_per_atom": -0.66, "structure_is_from": "our own calculations"}], "energy_above_that_mixture_meV_per_atom": 80}, "notes_on_the_results": {"notes": ["No lower state came from starting with parallel or opposed spins."]}, "run_times": {"relaxation_and_ground_state": ["The learned potential PET-MAD, first guess at the structure, which DFT may not use (10 atoms): 11 s on 4 vCPUs (AMD EPYC).", "r²SCAN single point, 11 runs (10 atoms): from 9 s (144 k-points, light settings) to 28 s (126 k-points, spin-polarised, light settings) on 4 vCPUs, summing to 3.1 min.", "r²SCAN single point, 7 runs (spin-polarised, light settings): from 10 s (20 atoms, 72 k-points) to 19 s (20 atoms, 81 k-points) on 16 vCPUs, summing to 95 s.", "r²SCAN relaxation (10 atoms, 144 k-points, 5 steps): 26 s on 4 vCPUs (Intel Xeon).", "r²SCAN single point with band energies (10 atoms, 192 k-points, bands at 118 k-points): 10 s on 16 vCPUs (AMD EPYC).", "Together these used 43 vCPU-minutes."]}}